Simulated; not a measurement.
{"kind": "a ferroelectric domain wall in a random alloy", "material": "Al₀.₇₅₀Gd₀.₂₅₀N", "phase": "wurtzite (P6₃mc), whose non-polar parent has flat hexagonal layers. That phase is assumed, and needn't be the stable one, nor switch in practice", "condition": "on its own relaxed lattice", "wall": "180° wall on (10-10), the zigzag inversion boundary IDB*", "method": "Plane-wave PAW DFT at 0 K, with no applied field and no zero-point energy, in the DFT code, whose builds are named with the runs below. The main method is r²SCAN+rVV10, on whose forces the structures were relaxed. The periodic cell has 216 sites and two walls, and is 26 Å long. It holds one random arrangement (number 1), with the guests spread evenly over the planes, and its lattice is the single domain's, relaxed in the host's shape. The wall's energy is the mean of four walls, from two cells in which the domains have changed places, so that the alloy's local preference for either domain cancels. One wall was then put at four places, 2.9 Å apart, which climbing elastic bands join, with the wall held flat, so that all the rows of atoms in one plane reverse together. A wall that moves row by row meets lower barriers. The learned potential PET-MAD proposed starts and steps. It relaxed 6 shaken copies of each single domain, 11 of each place of the wall and several starting paths for each band, and DFT tried the lowest. A copy of a single domain in which a row had reversed wasn't counted, though in a rich alloy one can be lower. The values in r²SCAN, PBEsol, LDA and HSE06 are single points on the main method's structures, stretched as each one's lattice of the pure host is, which tend to agree better than separate relaxations would. In a rich alloy the pure host's stretch leaves the other methods under stress. The DFT code's energies are on a shifted 2×2×1 k-mesh, at a cutoff of 540 eV (510 in HSE06). Its search for lower electronic states was on for each of those points, which were closed shells, without spin. Gd's 4f shell is held in the core, as in a 3+ ion.", "numerical_checks": "One arrangement in a small cell is only a sample. Along one series of AlScN the wall's energy strayed from a smooth trend by up to about 20%. Barriers hold only for the cell that is named, since in AlN eight lone defects' effects on one changed by 100% of their mean size, on average, in a cell of twice the area.", "series": ["The 180° wall on (10-10), the zigzag inversion boundary IDB*, in AlN alloyed with Gd, in arrangement 1, changing the share of its Al that is replaced", "The 180° wall on (10-10), the zigzag inversion boundary IDB*, in AlN with about 25% of its Al replaced, in arrangement 1, changing the guests"], "lab_check": "No measured barrier or binding energy was found, nor any directly measured wall energy, so those are unchecked. The main method met five of six marks on walls' structure and gap, which were set beforehand. At GaN's (10-10) wall one domain's Ga layers lie 7.5 pm along c from the other's N layers, against a measured 8 ± 1 (7% less), and the wall expands by 4.7 pm, against 0 ± 4, which is the miss (1.7% of the planes' spacing; Labat et al., doi:10.1021/acsnano.5b03857). That plane is lower than (11-20), as is seen. The gap there is unchanged within 0.4%, where luminescence suggests a fall of 0.55% (arXiv:1607.04036). That met its mark only barely, so small changes of a gap shouldn't be trusted. In GaN with 31% Sc, the steps between facing columns are 2% larger for the metals, and 15% smaller for N, than those imaged in a film that its authors modelled at that share (arXiv:2312.08645).", "wall_energy_mJ_per_m2": {"r²SCAN+rVV10": 119, "r²SCAN": 112, "PBEsol": 109, "LDA": 117, "HSE06": 107}, "mean_barrier_of_the_three_steps_in_both_directions_mJ_per_m2": {"r²SCAN+rVV10": 440, "r²SCAN": 438, "PBEsol": 395, "LDA": 416, "HSE06": 437}, "agreement": "The methods agree on the sign of the wall's energy, and span 10% of the largest value. The methods agree on the sign of the mean barrier to one step of the wall, and span 10% of the largest value.", "frame": "The wall lies in the xy plane, with the domain A above it and B below, and a step moves it upwards, so that B grows. From the non-polar parent, A's cations are shifted against its anions towards +x, and B's towards −x, and at a 90° wall both towards +z as well. A row is a line of atoms along x.", "steps": [{"band": 1, "cations_in_the_rows_that_reverse": {"Al": 9, "Gd": 3}, "barrier_upwards_and_downwards_eV": {"r²SCAN+rVV10": [2.478, 3.911], "r²SCAN": [2.499, 3.914], "PBEsol": [2.254, 3.542], "LDA": [2.315, 3.654], "HSE06": [2.484, 3.911]}}, {"band": 2, "cations_in_the_rows_that_reverse": {"Al": 9, "Gd": 3}, "barrier_upwards_and_downwards_eV": {"r²SCAN+rVV10": [3.218, 2.847], "r²SCAN": [3.22, 2.844], "PBEsol": [2.92, 2.538], "LDA": [3.012, 2.621], "HSE06": [3.214, 2.822]}}, {"band": 3, "cations_in_the_rows_that_reverse": {"Al": 9, "Gd": 3}, "barrier_upwards_and_downwards_eV": {"r²SCAN+rVV10": [2.908, 1.423], "r²SCAN": [2.862, 1.403], "PBEsol": [2.604, 1.272], "LDA": [2.732, 1.348], "HSE06": [2.851, 1.361]}}], "in_r²SCAN+rVV10": {"lattice_Å": {"a": 3.297, "c": 5.149}, "shift_between_the_domains_as_a_share_of_the_pure_host's": 0.97, "wall's_area_in_the_cell_Å2": 101.9, "pure_host's_wall_energy_mJ_per_m2": 257, "bonds_and_charges": {"about": "An ion's neighbours are the counter-ions within 1.27 times the mean of its three shortest bonds.", "in_a_single_domain": {"Al": {"ions_by_number_of_neighbours": {"4": 81}, "shortest_mean_longest_bond_Å": [1.815, 1.925, 2.104], "least_and_most_Bader_charge": [2.46, 2.5]}, "N": {"least_and_most_Bader_charge": [-2.5, -1.94]}, "Gd": {"ions_by_number_of_neighbours": {"4": 18, "5": 9}, "shortest_mean_longest_bond_Å": [2.154, 2.285, 2.809], "least_and_most_Bader_charge": [1.82, 1.93]}}, "within_2.9_Å_of_the_walls": {"Al": {"ions_by_number_of_neighbours": {"4": 36}, "shortest_mean_longest_bond_Å": [1.819, 1.914, 2.136], "least_and_most_Bader_charge": [2.47, 2.5]}, "N": {"least_and_most_Bader_charge": [-2.5, -2.14]}, "Gd": {"ions_by_number_of_neighbours": {"4": 6, "5": 6}, "shortest_mean_longest_bond_Å": [2.168, 2.307, 2.806], "least_and_most_Bader_charge": [1.84, 1.94]}}}}, "gap_on_the_k-mesh,_which_misses_Γ,_in_a_single_domain_and_with_the_walls_eV": {"r²SCAN+rVV10": [3.32, 3.32], "HSE06": [4.12, 4.13]}, "structure_in_r²SCAN+rVV10": {"about": "The atoms within 2.9 Å of the plane where the domains were joined, in Å.", "cell": [[10.298, 0.0, 0.0], [0.0, 9.891, 0.0], [-0.063, 1.507, 25.63]], "atoms": ["Al -0.437 6.454 -1.869", "N 2.970 6.806 -1.869", "Al -0.310 -0.033 -2.019", "N 2.490 -0.086 -1.858", "Al -0.340 3.519 -1.930", "N 3.040 3.066 -2.056", "Al 4.872 6.557 -1.836", "N 7.984 6.284 -1.933", "Gd 4.762 0.031 -1.782", "N 8.058 0.221 -1.993", "Al 4.886 3.273 -1.942", "N 8.027 3.370 -1.944", "Al 2.070 8.192 -1.001", "N 0.023 8.197 -0.935", "Al 2.110 1.669 -1.253", "N 0.224 1.735 -1.544", "Gd 2.553 4.863 -0.804", "N 0.200 4.980 -0.799", "Gd 7.716 8.245 -0.854", "N 5.450 8.024 -0.805", "Al 7.495 1.775 -1.079", "N 5.639 1.887 -0.926", "Al 7.243 4.817 -1.035", "N 5.214 4.906 -0.987", "Al 0.314 8.150 1.062", "N 2.209 8.041 0.857", "Gd -0.027 1.697 0.754", "N 2.236 1.937 0.599", "Al 0.417 5.027 1.154", "N 2.305 4.957 1.466", "Al 5.491 8.245 1.078", "N 7.353 8.426 1.376", "Al 5.612 1.710 0.912", "N 7.695 1.671 0.927", "Al 5.364 4.854 0.932", "N 7.230 4.608 0.823", "Gd 2.735 10.002 1.863", "N -0.281 9.695 2.069", "Al 2.842 3.205 1.846", "N -0.351 3.541 1.953", "Al 2.922 6.658 1.959", "N -0.127 6.612 1.995", "Al 8.012 10.011 2.008", "N 4.992 9.983 1.816", "Al 8.095 3.322 1.854", "N 4.746 3.220 1.657", "Gd 7.949 6.391 1.940", "N 4.901 6.582 1.891"]}, "run_times": ["r²SCAN+rVV10 relaxation of the unit cell, with starts or steps proposed by the learned potential PET-MAD, and its Berry phases (4 atoms): 26 s on 8 vCPUs (AMD EPYC).", "r²SCAN+rVV10 relaxations and elastic bands of a clean wall in the DFT code, with starts or steps proposed by the learned potential PET-MAD (36 atoms): 259 s on 8 vCPUs (AMD EPYC).", "r²SCAN+rVV10 single points, with a search for lower electronic states (36 atoms): 39 s on 8 vCPUs (AMD EPYC).", "r²SCAN+rVV10 relaxations of the alloy's two single domains, in the DFT code, with starts or steps proposed by the learned potential PET-MAD (216 atoms): 578 s on 16 vCPUs (Intel Xeon).", "r²SCAN+rVV10 relaxations of the alloy with the wall at one place, in the DFT code, with starts or steps proposed by the learned potential PET-MAD, 5 runs (216 atoms): 194 to 377 s each on 16 vCPUs (AMD EPYC, Intel Xeon).", "r²SCAN+rVV10 elastic bands of one step of the wall, in the DFT code, with starts or steps proposed by the learned potential PET-MAD, 3 runs (216 atoms): 1,831 to 3,509 s each on 16 vCPUs (AMD EPYC).", "r²SCAN+rVV10 single points, with a search for lower electronic states (216 atoms): 1,372 s on 16 vCPUs (AMD EPYC).", "r²SCAN relaxation of the unit cell, with starts or steps proposed by the learned potential PET-MAD, and its Berry phases (4 atoms): 22 s on 8 vCPUs (AMD EPYC).", "r²SCAN single points, with a search for lower electronic states (216 atoms): 788 s on 16 vCPUs (AMD EPYC).", "PBEsol relaxation of the unit cell, with starts or steps proposed by the learned potential PET-MAD, and its Berry phases (4 atoms): 20 s on 8 vCPUs (AMD EPYC).", "PBEsol single points, with a search for lower electronic states (216 atoms): 1,091 s on 16 vCPUs (AMD EPYC).", "LDA relaxation of the unit cell, with starts or steps proposed by the learned potential PET-MAD, and its Berry phases (4 atoms): 17 s on 8 vCPUs (AMD EPYC).", "LDA single points, with a search for lower electronic states (216 atoms): 910 s on 16 vCPUs (AMD EPYC).", "HSE06 relaxation of the unit cell, with starts or steps proposed by the learned potential PET-MAD (4 atoms): 19 s on 8 vCPUs (AMD EPYC).", "HSE06 single points, with a search for lower electronic states (216 atoms): 167 s on one H200."]}